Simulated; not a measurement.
{"formula": "Ca2PtO4", "space_group": "Pbam", "property": "lattice thermal conductivity", "of": {"temperature_K": 600}, "method": {"name": "the phonons' Boltzmann equation with three-phonon, four-phonon and isotope scattering, and wave-like tunnelling between branches, on forces from r²SCAN", "program": "The DFT code, phono3py 4.13 and FourPhonon 1.3, with our own scripts for the force constants", "known_error": "In our test of r²SCAN near 300 K on 44 crystals that are bonded in three dimensions, it lay typically 13% above single crystals' measured values and 50% above polycrystals', and one in ten was off by a factor of 2."}, "notes": ["The crystal is taken as perfectly ordered, and any mixing of its elements on one kind of site, as in a solid solution, would usually lower the conductivity, and greatly if their masses differ widely.", "The conductivity is a mean over directions, for the perfect lattice as it is at 0 K, whether or not that survives to this temperature.", "The force constants were fitted to the forces in 100 randomly displaced supercells, with Born charges found by perturbation theory with r²SCAN.", "The strongest bonds set the cubic forces' share, which says little of a loosely held atom.", "The carriers' medians are weighted by the heat that each mode carries, and that of the free path needn't be the product of the other two. These medians follow whichever modes still carry the heat, so more scattering can raise them.", "The carriers' speed along a direction is only its part that way, and the figures that name no direction are of the mean.", "Branches are counted from the lowest at each wavevector.", "The phonons' mesh has 675 wavevectors, and a listed mode's share of the heat is that of all its equivalent wavevectors together. The modes nearest Γ also stand for the longer waves that the mesh misses, so their shares, and those of the lowest frequencies, depend on the mesh.", "Tunnelling between branches is in the conductivity, and is left out of the shares of the heat and of the medians.", "An element's sites are numbered in the order in which the structure lists them.", "Wavevectors q are in the reciprocal axes of the conventional cell.", "The values leave out spin–orbit coupling.", "The remaining notes are on the crystal's structure and ground state.", "In our tests on compounds of Rh, Ir, Pd, Pt or Au with oxygen or a halogen, the gap in r²SCAN was typically 30 to 50% narrower than HSE06's, which may itself be too wide."], "structure": {"cell": {"a": 5.736, "b": 9.49, "c": 3.226}, "sites": [["Ca", "4g", 0.0781, 0.3154, 0], ["Pt", "2b", 0, 0, 0.5], ["O", "4g", 0.2127, 0.048, 0], ["O", "4h", 0.137, 0.8026, 0.5]], "relaxed_in": "r²SCAN", "starting_structure": "a calculated one from the Open Quantum Materials Database"}, "values": {"conductivity_W_per_m_K": 7.5, "conductivity_by_axis_W_per_m_K": {"a": 4.1, "b": 5.1, "c": 13}, "isotopically_pure_conductivity_W_per_m_K": 7.6, "conductivity_in_100_nm_grains_W_per_m_K": 5.6, "conductivity_by_axis_within_one_100_nm_grain_W_per_m_K": {"a": 3.4, "b": 3.1, "c": 10}, "frequency_below_which_heat_is_carried_in_100_nm_grains_cm-1": {"50%": 115, "90%": 315}, "percent_of_heat_by_the_lowest_three_branches_in_100_nm_grains": 42, "lattice_thermal_diffusivity_mm2_per_s": 2.4, "isochoric_heat_capacity_MJ_per_m3_K": 3.09, "heat_carriers": {"median_free_path_nm": 15, "median_speed_km_per_s": 3.1, "median_lifetime_ps": 4.7, "percent_of_heat_capacity_that_carries_half_the_heat": 1.8}, "heat_carriers_along_the_best_direction": {"median_speed_km_per_s": 2.9, "median_lifetime_ps": 3.9, "percent_of_heat_capacity_that_carries_half_the_heat": 1.8}, "heat_carriers_along_the_worst_direction": {"median_speed_km_per_s": 2.0, "median_lifetime_ps": 3.8, "percent_of_heat_capacity_that_carries_half_the_heat": 1.2}, "frequency_below_which_heat_is_carried_cm-1": {"50%": 89, "90%": 273}, "percent_of_heat_by_frequency_cm-1": {"0 to 50": 28, "50 to 100": 28, "100 to 150": 18, "150 to 200": 8, "200 to 250": 6, "250 to 300": 4, "300 to 350": 3, "350 to 400": 0, "400 to 450": 1, "over 450": 4}, "percent_of_heat_by_branch": {"1": 23, "2": 15, "3": 17, "4": 7, "5": 6, "6": 3, "7 to 42": 28}, "modes_that_carry_the_most_heat": [{"branch": 1, "at": "q = (0, 1/5, 0)", "equivalent_wavevectors": 2, "frequency_cm-1": 22, "speed_km_per_s": 3.0, "lifetime_ps": 250, "percent_of_heat": 4.6}, {"branch": 1, "at": "q = (0, 0, 1/15)", "equivalent_wavevectors": 2, "frequency_cm-1": 21, "speed_km_per_s": 3.1, "lifetime_ps": 240, "percent_of_heat": 4.3}, {"branch": 3, "at": "q = (0, 0, 1/15)", "equivalent_wavevectors": 2, "frequency_cm-1": 47, "speed_km_per_s": 6.7, "lifetime_ps": 38, "percent_of_heat": 3.3}, {"branch": 3, "at": "q = (0, 1/5, 1/15)", "equivalent_wavevectors": 4, "frequency_cm-1": 58, "speed_km_per_s": 6.0, "lifetime_ps": 24, "percent_of_heat": 2.8}, {"branch": 2, "at": "q = (1/9, 1/5, 1/15)", "equivalent_wavevectors": 8, "frequency_cm-1": 44, "speed_km_per_s": 3.7, "lifetime_ps": 18, "percent_of_heat": 1.3}, {"branch": 3, "at": "q = (0, 1/5, 0)", "equivalent_wavevectors": 2, "frequency_cm-1": 37, "speed_km_per_s": 5.2, "lifetime_ps": 25, "percent_of_heat": 1.3}, {"branch": 3, "at": "q = (1/9, 1/5, 1/15)", "equivalent_wavevectors": 8, "frequency_cm-1": 66, "speed_km_per_s": 5.2, "lifetime_ps": 8.1, "percent_of_heat": 1.3}, {"branch": 2, "at": "q = (1/9, 0, 1/15)", "equivalent_wavevectors": 4, "frequency_cm-1": 36, "speed_km_per_s": 3.8, "lifetime_ps": 26, "percent_of_heat": 1.1}], "heat_capacity_weighted_anharmonic_linewidth_percent_of_frequency": 2.5, "cubic_forces_at_classical_thermal_displacements_percent_of_harmonic": 22, "four_phonon_percent_of_heat_carrying_phonons_scattering": 13, "tunnelling_percent_of_conductivity": 6}, "ground_state": {"method": "r²SCAN", "program": "dft", "energy_above_hull_meV_per_atom": 0, "magnetic_order": "none"}, "notes_on_the_results": {"notes": ["The conductivity would be 16% higher without four-phonon scattering, and 2% lower in the relaxation-time approximation.", "Our own correction for the longest sound waves, which phono3py's mesh samples poorly, gives 11% of the conductivity.", "The grains' walls are taken to scatter every phonon. The conductivity in grains includes 0.43 W/(m K) of tunnelling, which was calculated again with the walls' scattering added to the modes' widths. The values by axis within one grain include tunnelling.", "Tunnelling isn't calculated again for the mean values without four-phonon scattering and with one isotope of each element, but is held at 0.43 W/(m K).", "By the fitted force constants, the lowest optical mode at Γ is 98 cm⁻¹, moving the atoms mostly along a, with 83% of its kinetic energy on Pt and 16% on O (14% on O1); and the lowest mode of the waves that double the cell, at q = (0, 1/2, 0), is 53 cm⁻¹, moving the atoms mostly along c, with 56% of its kinetic energy on Pt, 25% on Ca and 19% on O. A mode can be low because its atoms are heavy, so these shares needn't show which atom is held most loosely.", "A separate calculation of its harmonic spectrum, by frozen waves, found no imaginary mode at its own wavevectors."]}, "run_times": {"this_property": ["Drawing of randomly displaced supercells: 3 s on 4 vCPUs (AMD EPYC).", "r²SCAN single point, 86 runs: from 8 s (56 atoms, 2×2×2 k-mesh) to 26 s (42 atoms, 36 k-points) on 16 vCPUs, summing to 19 min.", "r²SCAN single point, 18 runs (42 atoms): from 21 s (10 k-points) to 26 s (12 k-points) on 4 vCPUs (AMD EPYC), summing to 7.4 min.", "r²SCAN DFPT permittivity and Born charges with their ground state (14 atoms, 135 k-points, further k-points of its own for the field's response): 18 s on 16 vCPUs (AMD EPYC).", "phono3py and FourPhonon, phonon Boltzmann transport with three-phonon scattering and randomly sampled four-phonon processes, after a fit of force constants to given forces (14 atoms, 675 three-phonon q-points): 5.3 min on 16 vCPUs (AMD EPYC).", "Together these used 7.2 vCPU-hours."]}}